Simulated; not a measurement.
{"formula": "Ag2HgO4", "space_group": "I4_1/a", "property": "relaxed structure and formation energy", "method": {"name": "r²SCAN", "program": "dft", "known_error": "On oxides and halides in our tests, it missed measured formation enthalpies by 0.07 eV per atom and volumes by 1% on average. Its competing phases and elements may have used any of our builds. Put on one zero, their energies agreed within 0.13 meV per atom in nine of ten, but about one magnetic run in fifty ended in another state."}, "notes": ["The values with spin–orbit coupling rest on a further run, with no atom moved. All the others leave it out.", "The hull is built from a list of measured and predicted phases of these elements, in the same method. Most of those were relaxed by a learned potential and then loosely by DFT, which in a few left the potential's cell as it was.", "In our tests the cohesive energies of 22 transition metals missed by 0.4 eV per atom on average, and a compound carries its elements' errors in proportion.", "The formation energy is relative to fcc Ag, solid Hg and O₂ molecules.", "Our list of phases has no other structure of this formula, so none was compared.", "In our tests on oxides and fluorides of Cu or Ag that is beyond divalent, the gap in r²SCAN was typically 45 to 65% narrower than HSE06's, which may itself be too wide."], "structure": {"origin_choice": 2, "cell": {"a": 5.954, "c": 10.127}, "sites": [["Ag", "8c", 0, 0, 0], ["Hg", "4b", 0, 0.25, 0.625], ["O", "16f", 0.1525, 0.0439, 0.826]], "relaxed_in": "r²SCAN", "before_relaxation": {"source": "a guess, made by putting other elements into a structure that a learned potential had relaxed, and scaling its cell", "space_group": "I4_1/a", "origin_choice": 2, "cell": {"a": 6.065, "c": 9.969}, "sites": [["Ag", "8c", 0, 0, 0], ["Hg", "4b", 0, 0.25, 0.625], ["O", "16f", 0.1466, 0.0216, 0.8283]]}}, "values": {"formation_energy_eV_per_atom": -0.168, "energy_above_hull_meV_per_atom": 40, "cohesive_energy_eV_per_atom": 2.68, "band_gap_eV": 0.91, "gap_is_direct": false, "least_direct_gap_eV": 0.96, "density_g_per_cm3": 8.89, "volume_Å3_per_atom": 12.82, "magnetic_order": "none", "formation_energy_with_spin_orbit_eV_per_atom": -0.166, "band_gap_with_spin_orbit_eV": 0.89, "least_direct_gap_with_spin_orbit_eV": 0.95, "dimensions_of_bonding": 3, "is_polar": false, "nearest_neighbours_Å": {"Ag–O": 2.0, "Hg–O": 2.46}, "neighbours": {"Ag": "4 O at 2.00 Å and 2 Ag at 2.98 Å [AgO₄ square, angles 84 to 96°]", "Hg": "8 O (4 at 2.46 and 4 at 2.54 Å) [distorted HgO₈ triangular dodecahedron]", "O": "2 Ag at 2.00 Å (111° apart) and 2 Hg at 2.46 and 2.54 Å"}, "shortest_distances_of_other_pairs_Å": {"Ag–Hg": 3.56, "Hg–Hg": 3.91}, "lowest_mixture_of_other_formulas": [{"formula": "AgO", "space_group": "P2_1/c", "share_of_atoms": 0.571, "formation_energy_eV_per_atom": -0.156, "structure_is_from": "the Materials Project"}, {"formula": "HgO", "space_group": "Pnma", "share_of_atoms": 0.286, "formation_energy_eV_per_atom": -0.403, "structure_is_from": "the Materials Project"}, {"formula": "O2", "space_group": "C2/m", "share_of_atoms": 0.143, "formation_energy_eV_per_atom": -0.028, "structure_is_from": "the Materials Project"}], "energy_above_that_mixture_meV_per_atom": 40}, "notes_on_the_results": {"notes": ["DFT reaches this structure both by itself and after a learned potential has taken the relaxation's first steps. No distortion of lower symmetry was looked for, except any that an order of spins or orbitals brings, so the crystal may be unstable against one.", "Through its 4 O, Ag shares edges with 2 Hg, and corners with 4 Ag (Ag–O–Ag 111°) and 4 Hg. Through its 8 O, Hg shares edges with 4 Ag and 4 Hg, and corners with 8 Ag.", "No lower state came from starting with parallel or opposed spins.", "The band gap is indirect, from a point near k = (0.59, 0.07, 0) to a point near k = (0, 0, 0.37). The least direct gap lies at Γ. Here k is in the reciprocal axes of the conventional cell."]}, "run_times": {"relaxation_and_ground_state": ["The learned potential PET-MAD, first guess at the structure, which DFT may not use (14 atoms): 18 s on 4 vCPUs (AMD EPYC).", "r²SCAN single point, 6 runs (14 atoms): from 6 s (75 k-points) to 25 s (256 k-points) on 4 vCPUs (Intel Xeon), summing to 87 s.", "r²SCAN single point (14 atoms, 75 k-points, spin-polarised, light settings): 10 s on 16 vCPUs (Intel Xeon).", "r²SCAN relaxation, 3 runs (14 atoms): from 4 s (200 k-points, 2 steps) to 8 s (5×5×5 k-mesh, 6 steps) on 16 vCPUs, summing to 18 s.", "r²SCAN relaxation, 2 runs (14 atoms): 11 s (32 k-points, 7 steps) and 11 s (4×4×4 k-mesh, 3 steps) on 4 vCPUs (Intel Xeon).", "r²SCAN single point with band energies (14 atoms, 128 k-points, bands at 130 k-points): 7 s on 16 vCPUs (AMD EPYC).", "r²SCAN single point with band energies, 2 runs (14 atoms, 128 k-points): 13 s (bands at 29 k-points) and 30 s (bands at 15 k-points) on 4 vCPUs (Intel Xeon).", "r²SCAN+SOC single point with band energies (14 atoms, 75 k-points, bands at 11 k-points): 12 s on 16 vCPUs (Intel Xeon).", "Together these used 24 vCPU-minutes."]}}